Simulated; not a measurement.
{"formula": "SnGe4Te4Se", "space_group": "R3m", "property": "band gap under pressure", "method": {"name": "r²SCAN+rVV10, from cells of slightly less and more volume with the shape and atoms relaxed, at 0 K", "program": "dft", "known_error": "In our tests of r²SCAN on nine mostly stiff crystals without moments, the gap's dE/d ln V was on average 1.0 eV from the measured one and its dE/dP 7 meV per GPa, though a soft crystal's error per GPa can be many times that."}, "notes": ["The slopes leave out spin–orbit coupling, which can change them.", "The remaining notes are on the crystal's structure and ground state.", "Without spin–orbit coupling, a narrow gap in r²SCAN+rVV10 of a compound of Sb, Te, Hg or Tl can be too wide as well as too narrow."], "structure": {"cell": {"a": 4.179, "c": 54.037}, "sites": [["Sn", "3a", 0, 0, 0], ["Ge", "3a", 0, 0, 0.1965], ["Ge", "3a", 0, 0, 0.3971], ["Ge", "3a", 0, 0, 0.5959], ["Ge", "3a", 0, 0, 0.7969], ["Te", "3a", 0, 0, 0.0909], ["Te", "3a", 0, 0, 0.2897], ["Te", "3a", 0, 0, 0.4907], ["Te", "3a", 0, 0, 0.8902], ["Se", "3a", 0, 0, 0.6934]], "relaxed_in": "r²SCAN+rVV10", "starting_structure": "a calculated one from the Materials Project"}, "values": {"gap_slope_with_pressure_meV_per_GPa": -38.1, "gap_slope_with_log_volume_eV": 1.3, "least_direct_gap_slope_with_log_volume_eV": 3.26, "hydrostatic_bulk_modulus_GPa": 34.1}, "ground_state": {"method": "r²SCAN+rVV10", "program": "dft", "energy_above_hull_meV_per_atom": 33, "band_gap_eV": 0.58, "band_gap_with_spin_orbit_eV": 0.49, "magnetic_order": "none"}, "notes_on_the_results": {"notes": ["With 2% less and more volume (steps of 0.02 in ln V), and the shape and atoms relaxed, the pressure changes by +0.73 and −0.63 GPa, which is a bulk modulus of 34.1 GPa. Each 1% of volume changes a by 0.15% and c by 0.69%.", "The r²SCAN+rVV10 gap changes by −28 meV when squeezed and by +24 meV when stretched, so dE/d ln V is 1.30 eV and dE/dP is −38.1 meV per GPa.", "The least direct gap changes by −70 meV when squeezed and by +61 meV when stretched, so its dE/d ln V is 3.26 eV and its dE/dP is −95.8 meV per GPa."]}, "run_times": {"this_property": ["r²SCAN+rVV10 relaxation in a fixed cell, 5 runs (10 atoms, 169 k-points): from 9 s (1 step) to 18 s (5 steps) on 16 vCPUs (AMD EPYC), summing to 67 s.", "r²SCAN+rVV10 single point with band energies, 3 runs (10 atoms, bands at 22 k-points): from 17 s to 18 s (both of those: 100 k-points) on 4 vCPUs (AMD EPYC), summing to 53 s.", "Together these used 21 vCPU-minutes."]}}